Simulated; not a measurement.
{"material": "amorphous SiO₂/largely crystalline HfO₂ with an oxide layer of 75% Zr and 25% Gd", "family": "dipole layers between amorphous silica and largely crystalline hafnia", "design": {"dopant": "Gd", "codopant": "Zr", "share": 75}, "added_cations_1e14_per_cm2": {"Gd": 1.81, "Zr": 5.44}, "method": "Learned potentials made this structure. NEP89 quenched the two films, and PET-MAD relaxed them, and then, with every mass set to 25 u, melted the middle of the stack at 5000 K, held it at 3200 K for 4.5 ps, cooled it to 1400 K in 9 ps and then to 100 K, and relaxed it. r²SCAN in VASP at 420 eV (PAW, Γ point, dipole correction) then relaxed it for up to 12 steps, towards 0.12 eV/Å. Atoms tagged 0 stayed where the potentials put them, and those tagged 2 moved as one body. A threshold shift is the vacuum step of a blank, which is the same stack with a layer of HfO₂, less this stack's. The learned potential is poor for open 4f shells, so it melted Y in place of Gd, and only the DFT relaxation tells the two apart. There Gd is trivalent, with its 4f electrons held in the core, so their levels are left out of the gap. Our DFT code has no PAW file of Eu, Gd or Yb with 4f in the core, so VASP calculated these cells. The undoped ones are our DFT code's.", "check_against_measurements": "This method missed its check: for six elements, differences between mean shifts were 0.32 V off, where 0.25 was allowed and predicting no change gives 0.44. That supports a large change's direction, and not its size. The other quantities are unchecked. Measured with Gd alone, in other stacks: about −0.35 V from a cap of unknown dose, though +0.11 V without the gate's silicon overlayer (Caraveo-Frescas et al., Applied Physics Letters, 2012). No measured shift was compared for Zr.", "limits": "There is no silicon channel, gate metal or fixed charge, and the layer was put at the interface by hand. The potentials have no explicit long-range electrostatics. PET-MAD's energies favour large dipoles more than r²SCAN's do, so it probably exaggerates differences between layers. The slab's free faces can set its gap. The melt's height is fixed by an assumed volume for each oxide, which the added thickness mostly repeats.", "note": "This is one small glass. Its step scatters from glass to glass by 0.6 to 1.2 V, depending on the layer, so only the mean of many is a prediction. A state's shares are of its weight inside VASP's PAW spheres, and another division would give other shares.", "zero_of_the_shifts": "The blank only adds HfO₂ to HfO₂, which should shift nothing, yet its vacuum step lies 0.26 ± 0.05 V from that of the stack with no layer, for an unknown cause. So the zero of these shifts is unsure by about that much, and those from the blank were mostly more negative than the measured ones. This layer's mean shift is negative from the blank and positive from the stack with no layer, so the calculation doesn't show which way it moves a threshold.", "threshold_shift_of_all_cells_V": {"mean": -0.094, "standard_error": 0.072, "cells": 128, "mean_from_the_stack_with_no_layer": 0.171}, "r2SCAN": {"vacuum_step_hafnia_less_silica_eV": -2.499, "slab_gap_eV": 3.847, "highest_filled_state_shares": {"O": 0.99, "Si": 0.0, "Hf": 0.0, "Gd": 0.0, "Zr": 0.01}, "lowest_empty_state_shares": {"O": 0.15, "Si": 0.0, "Hf": 0.85, "Gd": 0.0, "Zr": 0.0}, "threshold_shift_V": 1.16, "largest_force_left_eV_per_angstrom": 0.179, "dopants": {"Gd": {"effective_coordination_number": 6.15, "oxygen_bond_angstrom": 2.329, "share_of_its_oxygens_on_Si": 0.0, "share_of_its_oxygens_on_Hf": 1.0}, "Zr": {"effective_coordination_number": 5.05, "oxygen_bond_angstrom": 2.065, "share_of_its_oxygens_on_Si": 0.53, "share_of_its_oxygens_on_Hf": 0.5}}, "Si_O_Si_bridges": 39, "oxygens_on_one_Si": 18, "O_O_bonds": 0}, "structure_from_the_learned_potentials": {"cell_angstrom": [10.5, 10.5, 29.0], "elements": "O Si O O O O Si O O O Si O O O Si O O Si O Si O Si O O O Si O Si Si O Si Si O O O O Si O O O O O Si O O O O O Si Si Si Si O O O O O O O O Si O O Si Si Si O O Si O Si O Hf O O O Hf Hf Hf O O O Hf Hf O O O Hf Hf O O Hf O O O O Hf O O Hf Hf Hf O O O O O O Hf O Hf O O O O O Hf O Hf Hf O Hf O Hf O O O O O O Hf O Hf O O O O O Hf Hf O O O O O O O Gd O O O Zr Gd Zr O Zr Zr O O O O Zr O Zr O O O", "tags": "10101111011001011011101010001011110111000010000100101010010000010110110022222221112212211212111112211222112221112121212121212121221122121211121111111111111111111111111", "positions_angstrom": [[4.877, 9.473, 12.456], [9.276, 6.598, 8.734], [3.529, 0.68, 10.992], [2.996, 5.014, 5.017], [9.659, 4.203, 10.907], [9.011, 0.243, 10.302], [9.075, 7.171, 11.833], [1.205, 10.187, 10.06], [1.563, 6.036, 6.748], [8.93, 6.565, 10.344], [2.471, 4.285, 12.333], [9.256, 2.443, 7.301], [2.486, 1.594, 8.741], [0.027, 0.123, 12.43], [8.118, 1.306, 7.19], [7.741, 2.367, 11.139], [4.319, 3.29, 14.76], [5.619, 5.34, 8.288], [9.815, 3.444, 13.745], [2.678, 0.298, 9.697], [8.145, 8.464, 12.019], [3.418, 9.474, 7.271], [1.759, 5.287, 13.503], [8.483, 7.932, 8.215], [2.189, 2.898, 13.102], [4.455, 5.193, 5.72], [5.246, 6.572, 5.357], [1.819, 4.564, 6.084], [4.469, 7.954, 12.71], [4.248, 5.209, 7.378], [7.169, 1.321, 14.744], [0.481, 3.566, 10.24], [5.168, 7.002, 11.609], [1.758, 4.343, 10.884], [0.328, 7.123, 8.68], [9.706, 7.647, 17.997], [0.035, 0.506, 10.86], [4.987, 7.516, 14.173], [0.644, 3.569, 8.588], [4.739, 2.2, 7.434], [10.146, 8.079, 6.306], [4.772, 8.794, 6.695], [8.733, 6.534, 14.698], [6.522, 4.073, 7.769], [7.016, 1.912, 6.156], [3.622, 9.763, 8.874], [6.17, 6.789, 7.816], [6.214, 0.357, 10.731], [5.922, 2.996, 6.678], [5.887, 7.631, 6.442], [7.577, 1.07, 10.204], [8.675, 8.676, 6.79], [7.642, 0.458, 13.454], [8.685, 10.321, 6.839], [0.484, 2.03, 10.704], [0.257, 4.085, 5.981], [2.465, 3.141, 6.605], [10.481, 7.762, 12.512], [2.119, 8.528, 7.124], [7.323, 1.287, 8.605], [10.026, 3.853, 7.434], [3.101, 0.407, 6.538], [5.366, 3.873, 5.418], [4.403, 1.719, 14.371], [0.922, 7.451, 7.187], [4.942, 0.396, 11.727], [3.985, 4.717, 12.09], [9.201, 5.213, 7.835], [5.314, 5.398, 11.467], [5.437, 5.162, 9.864], [3.167, 1.871, 7.286], [7.318, 8.254, 5.952], [9.776, 2.313, 22.454], [8.421, 9.317, 23.914], [3.17, 5.813, 23.924], [8.421, 5.813, 23.916], [9.789, 5.812, 22.447], [7.119, 4.061, 23.553], [9.788, 9.314, 22.445], [7.128, 6.055, 19.452], [9.624, 0.011, 18.113], [7.11, 9.276, 20.167], [1.874, 7.563, 23.554], [7.126, 7.564, 23.545], [9.256, 2.321, 20.052], [8.362, 0.577, 21.964], [5.971, 2.315, 23.982], [1.671, 10.414, 15.741], [8.27, 7.633, 19.71], [3.112, 4.056, 21.973], [10.401, 9.574, 15.181], [1.866, 0.565, 23.561], [6.87, 0.85, 18.633], [5.648, 1.147, 15.282], [4.924, 5.875, 16.267], [6.518, 3.539, 19.589], [8.668, 9.363, 16.538], [0.718, 2.313, 23.983], [5.641, 4.061, 22.169], [2.997, 0.527, 19.813], [5.454, 2.351, 18.427], [4.536, 5.814, 22.451], [0.393, 4.061, 22.171], [5.981, 5.818, 23.974], [1.194, 4.602, 19.062], [9.682, 9.254, 20.308], [3.125, 7.566, 21.97], [5.64, 0.567, 22.169], [4.524, 2.315, 22.46], [9.516, 5.95, 20.342], [0.561, 9.037, 18.75], [3.923, 5.74, 20.233], [5.982, 9.312, 23.975], [4.31, 0.621, 18.309], [5.651, 7.565, 22.157], [0.977, 4.351, 16.469], [7.119, 0.566, 23.552], [1.661, 7.247, 18.529], [4.536, 9.315, 22.453], [4.323, 7.779, 15.985], [3.162, 2.316, 23.942], [0.262, 5.753, 17.679], [8.363, 4.054, 21.965], [8.325, 4.303, 19.826], [0.729, 5.817, 23.978], [6.197, 3.582, 16.999], [3.17, 9.316, 23.925], [4.227, 2.215, 20.352], [0.392, 0.568, 22.17], [3.111, 0.577, 21.974], [3.17, 7.63, 19.843], [1.876, 9.302, 20.203], [1.868, 4.06, 23.56], [8.413, 2.315, 23.933], [3.922, 3.77, 18.3], [0.403, 7.564, 22.161], [8.052, 0.606, 15.931], [8.376, 7.566, 21.96], [8.394, 0.405, 19.818], [2.798, 3.839, 19.891], [10.267, 6.48, 15.31], [0.728, 9.311, 23.976], [1.72, 2.048, 19.517], [7.652, 5.587, 15.362], [2.847, 7.787, 12.709], [5.339, 9.296, 16.535], [0.776, 1.737, 15.951], [0.242, 2.597, 17.971], [4.961, 1.562, 12.85], [4.499, 7.618, 18.316], [8.749, 6.072, 13.052], [5.68, 9.497, 18.507], [5.365, 5.464, 18.355], [5.988, 4.371, 15.232], [2.387, 8.285, 15.461], [1.375, 7.236, 13.875], [0.969, 3.361, 14.64], [7.295, 2.903, 14.342], [9.288, 4.376, 18.051], [3.13, 0.783, 14.758], [6.533, 4.785, 12.326], [9.075, 9.633, 13.325], [8.309, 8.141, 14.866], [8.327, 3.77, 12.374], [1.831, 10.224, 17.721], [4.371, 9.325, 20.271], [7.427, 8.514, 17.861]]}, "structure_after_r2SCAN": {"cell_angstrom": [10.5, 10.5, 29.0], "elements": "O Si O O O O Si O O O Si O O O Si O O Si O Si O Si O O O Si O Si Si O Si Si O O O O Si O O O O O Si O O O O O Si Si Si Si O O O O O O O O Si O O Si Si Si O O Si O Si O Hf O O O Hf Hf Hf O O O Hf Hf O O O Hf Hf O O Hf O O O O Hf O O Hf Hf Hf O O O O O O Hf O Hf O O O O O Hf O Hf Hf O Hf O Hf O O O O O O Hf O Hf O O O O O Hf Hf O O O O O O O Gd O O O Zr Gd Zr O Zr Zr O O O O Zr O Zr O O O", "tags": "10101111011001011011101010001011110111000010000100101010010000010110110022222221112212211212111112211222112221112121212121212121221122121211121111111111111111111111111", "positions_angstrom": [[4.815, 9.412, 12.315], [9.276, 6.598, 8.734], [3.544, 0.73, 10.968], [2.996, 5.014, 5.017], [9.724, 4.212, 10.869], [9.022, 0.206, 10.295], [9.114, 7.117, 11.787], [1.223, 10.169, 10.084], [1.563, 6.036, 6.748], [8.901, 6.518, 10.316], [2.541, 4.215, 12.249], [9.256, 2.443, 7.301], [2.486, 1.594, 8.741], [0.017, 0.088, 12.446], [8.118, 1.306, 7.19], [7.753, 2.355, 11.075], [4.343, 3.129, 14.701], [5.619, 5.34, 8.288], [9.892, 3.323, 13.606], [2.68, 0.301, 9.694], [8.153, 8.373, 12.024], [3.418, 9.474, 7.271], [1.8, 5.174, 13.413], [8.483, 7.932, 8.215], [2.305, 2.786, 12.952], [4.455, 5.193, 5.72], [5.246, 6.572, 5.357], [1.819, 4.564, 6.084], [4.512, 7.874, 12.531], [4.248, 5.209, 7.378], [7.235, 1.148, 14.466], [0.525, 3.533, 10.213], [5.234, 6.953, 11.426], [1.844, 4.28, 10.802], [0.328, 7.123, 8.68], [9.867, 7.442, 17.739], [0.036, 0.476, 10.868], [5.132, 7.41, 13.94], [0.644, 3.569, 8.588], [4.739, 2.2, 7.434], [10.146, 8.079, 6.306], [4.772, 8.794, 6.695], [8.843, 6.33, 14.594], [6.522, 4.073, 7.769], [7.016, 1.912, 6.156], [3.622, 9.763, 8.874], [6.17, 6.789, 7.816], [6.215, 0.303, 10.641], [5.922, 2.996, 6.678], [5.887, 7.631, 6.442], [7.587, 1.028, 10.181], [8.675, 8.676, 6.79], [7.518, 0.309, 13.113], [8.685, 10.321, 6.839], [0.464, 2.007, 10.71], [0.257, 4.085, 5.981], [2.465, 3.141, 6.605], [10.533, 7.696, 12.419], [2.119, 8.528, 7.124], [7.323, 1.287, 8.605], [10.026, 3.853, 7.434], [3.101, 0.407, 6.538], [5.366, 3.873, 5.418], [4.499, 1.571, 14.322], [0.922, 7.451, 7.187], [4.962, 0.352, 11.642], [4.05, 4.694, 12.081], [9.201, 5.213, 7.835], [5.378, 5.346, 11.441], [5.537, 5.046, 9.864], [3.167, 1.871, 7.286], [7.318, 8.254, 5.952], [9.97, 2.061, 22.109], [8.615, 9.065, 23.569], [3.365, 5.561, 23.579], [8.615, 5.561, 23.571], [9.983, 5.56, 22.102], [7.314, 3.808, 23.208], [9.983, 9.062, 22.1], [7.288, 5.79, 19.282], [9.759, -0.234, 17.84], [7.298, 9.07, 19.871], [2.068, 7.311, 23.209], [7.32, 7.312, 23.2], [9.434, 2.07, 19.772], [8.557, 0.325, 21.619], [6.165, 2.063, 23.637], [1.775, 10.216, 15.552], [8.444, 7.375, 19.43], [3.307, 3.804, 21.628], [10.557, 9.253, 15.072], [2.06, 0.313, 23.216], [7.09, 0.588, 18.226], [5.794, 1.059, 15.256], [4.991, 5.705, 15.92], [6.718, 3.236, 19.128], [8.778, 9.084, 16.368], [0.913, 2.061, 23.638], [5.836, 3.809, 21.824], [3.204, 0.303, 19.486], [5.685, 2.106, 17.87], [4.731, 5.562, 22.106], [0.587, 3.809, 21.826], [6.175, 5.566, 23.629], [1.424, 4.358, 18.798], [9.858, 9.018, 20.002], [3.319, 7.313, 21.625], [5.835, 0.315, 21.824], [4.718, 2.063, 22.116], [9.731, 5.709, 19.984], [0.741, 8.804, 18.485], [4.133, 5.5, 19.895], [6.176, 9.06, 23.63], [4.501, 0.378, 17.971], [5.846, 7.313, 21.812], [1.147, 4.152, 16.272], [7.314, 0.314, 23.208], [1.814, 7.021, 18.262], [4.73, 9.063, 22.108], [4.497, 7.636, 15.747], [3.356, 2.064, 23.597], [0.413, 5.525, 17.495], [8.558, 3.802, 21.62], [8.455, 4.056, 19.524], [0.924, 5.565, 23.633], [6.366, 3.467, 16.588], [3.364, 9.064, 23.58], [4.435, 1.955, 20.031], [0.587, 0.316, 21.825], [3.306, 0.325, 21.63], [3.35, 7.382, 19.523], [2.078, 9.06, 19.899], [2.062, 3.808, 23.215], [8.607, 2.063, 23.588], [4.133, 3.48, 17.952], [0.597, 7.312, 21.816], [8.29, 0.257, 15.41], [8.57, 7.314, 21.615], [8.556, 0.176, 19.499], [3.047, 3.577, 19.562], [10.369, 6.266, 15.205], [0.923, 9.059, 23.632], [1.937, 1.826, 19.284], [7.753, 5.388, 15.239], [2.9, 7.623, 12.584], [5.674, 9.063, 16.248], [0.861, 1.507, 15.697], [0.42, 2.367, 17.755], [5.072, 1.461, 12.815], [4.632, 7.429, 17.974], [8.847, 5.946, 12.95], [5.864, 9.271, 18.237], [5.59, 5.208, 17.988], [6.034, 4.306, 14.788], [2.56, 8.162, 15.297], [1.424, 7.137, 13.767], [1.068, 3.177, 14.475], [7.382, 2.73, 14.103], [9.45, 4.133, 17.801], [3.281, 0.571, 14.656], [6.516, 4.754, 12.464], [9.05, 9.58, 13.316], [8.399, 7.921, 14.741], [8.404, 3.725, 12.302], [1.955, 10.092, 17.513], [4.554, 9.076, 19.959], [7.571, 8.148, 17.646]]}, "run_times": ["melt and quench of 2 cells with the learned potential PET-MAD, 64 runs (167 atoms): 2,199 to 8,080 s each on 4 vCPUs (AMD EPYC, Intel Xeon).", "r²SCAN relaxation in VASP, 128 runs (167 atoms): 835 to 5,429 s each on 16 vCPUs (AMD EPYC, Intel Xeon).", "HSE06 single point in VASP, 4 runs (167 atoms): 1,705 to 3,071 s each on 16 vCPUs (AMD EPYC, Intel Xeon)."]}